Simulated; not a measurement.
{"formula": "CsLiAg2Br4", "space_group": "I222", "property": "relaxed structure and formation energy", "method": {"name": "r²SCAN+rVV10", "program": "dft"}, "notes": ["A learned potential took the relaxation's first steps, and DFT finished it. No distortion of lower symmetry was looked for, except any that an order of spins or orbitals brings, so the crystal may be unstable against one.", "The hull is built from a list of measured and predicted phases of these elements, in the same method. Most of those were relaxed by a learned potential and then loosely by DFT, which in a few left the potential's cell as it was.", "In our tests the cohesive energies of 22 transition metals missed by 0.4 eV per atom on average, and a compound carries its elements' errors in proportion.", "The formation energy is relative to bcc Cs, bcc Li, fcc Ag and solid Br₂.", "Our list of phases has no other structure of this formula, so none was compared.", "r²SCAN+rVV10 puts Cu's and Ag's filled d levels too high, so such a compound's gap is typically 1 to 2 eV too narrow, and can close."], "structure": {"cell": {"a": 7.075, "b": 7.889, "c": 8.756}, "sites": [["Cs", "2a", 0, 0, 0], ["Li", "2c", 0, 0, 0.5], ["Ag", "4j", 0, 0.5, 0.1676], ["Br", "8k", 0.2068, 0.1861, 0.3372]], "relaxed_in": "r²SCAN+rVV10", "before_relaxation": {"source": "a calculated one from the Alexandria database", "space_group": "I222", "cell": {"a": 7.131, "b": 8.318, "c": 9.276}, "sites": [["Cs", "2a", 0, 0, 0], ["Li", "2c", 0, 0, 0.5], ["Ag", "4j", 0, 0.5, 0.1614], ["Br", "8k", 0.2099, 0.1752, 0.339]]}}, "values": {"formation_energy_eV_per_atom": -1.132, "energy_above_hull_meV_per_atom": 38, "cohesive_energy_eV_per_atom": 2.96, "band_gap_eV": 2.14, "gap_is_direct": false, "least_direct_gap_eV": 3.15, "density_g_per_cm3": 4.59, "volume_Å3_per_atom": 30.55, "magnetic_order": "none", "dimensions_of_bonding": 3, "is_polar": false, "nearest_neighbours_Å": {"Li–Br": 2.52, "Ag–Br": 2.54, "Cs–Br": 3.53}, "neighbours": {"Cs": "8 Br (4 at 3.53 and 4 at 3.61 Å) [CsBr₈ triangular dodecahedron]", "Li": "4 Br at 2.52 Å [LiBr₄ tetrahedron]", "Ag": "4 Br (2 at 2.54 and 2 at 3.24 Å, the nearest two 178° apart) and 1 Ag at 2.93 Å [AgBr₄, with angles of 86, 95, 125 and 178°; 2 more Br at 3.85 Å]", "Br": "1 Li at 2.52 Å, 2 Ag at 2.54 and 3.24 Å and 2 Cs at 3.53 and 3.61 Å"}, "shortest_distances_of_other_pairs_Å": {"Li–Ag": 3.83}, "lowest_mixture_of_other_formulas": [{"formula": "CsAgBr2", "space_group": "Cmcm", "share_of_atoms": 0.5, "formation_energy_eV_per_atom": -1.254, "structure_is_from": "the Materials Project"}, {"formula": "AgBr", "space_group": "Fm-3m", "share_of_atoms": 0.25, "formation_energy_eV_per_atom": -0.436, "structure_is_from": "the Materials Project"}, {"formula": "LiBr", "space_group": "Fm-3m", "share_of_atoms": 0.25, "formation_energy_eV_per_atom": -1.736, "structure_is_from": "the Materials Project"}], "energy_above_that_mixture_meV_per_atom": 38}, "notes_on_the_results": {"notes": ["Through its 4 Br, Li shares corners with 8 Ag. Through its 4 Br, Ag shares corners with 4 Li and 4 Ag (Ag–Br–Ag 143°). That count leaves out Cs.", "No moments survive from a start with parallel spins.", "The band gap is indirect, from the zone-boundary point k = (0, 0, 1) to Γ. The least direct gap lies at a point near k = (0, 0, 0.44). Here k is in the reciprocal axes of the conventional cell."], "on_the_method": {"known_error": "On compounds with a large volume per atom in our tests, it missed measured formation enthalpies by 0.06 eV per atom and volumes by 1.7% on average. Its competing phases and elements may have used any of our builds. Put on one zero, their energies agreed within 0.13 meV per atom in nine of ten, but about one magnetic run in fifty ended in another state."}}, "run_times": {"relaxation_and_ground_state": ["The learned potential PET-MAD, first guess at the structure, which DFT may not use (8 atoms): 9 s on 4 vCPUs (Intel Xeon).", "r²SCAN+rVV10 single point, 2 runs (8 atoms): 24 s (45 k-points, spin-polarised) and 26 s (192 k-points) on 4 vCPUs (Intel Xeon).", "r²SCAN+rVV10 relaxation (8 atoms, 45 k-points, 6 steps): 26 s on 4 vCPUs (Intel Xeon).", "r²SCAN+rVV10 single point with band energies, 2 runs (8 atoms, 45 k-points): 17 s (bands at 16 k-points) and 27 s (bands at 51 k-points) on 4 vCPUs (Intel Xeon).", "Together these used 8.6 vCPU-minutes."]}}